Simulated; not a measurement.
{"material": "amorphous Mo₄₇N₃₃Ti₂₀", "nominal_atomic_percent": {"Mo": 47.0, "N": 33.0, "Ti": 20.0}, "how_its_cells_were_made": "The learned potential PET-MAD-S 1.6 cooled 6 melts of about 100 atoms (starting temperature 3200 to 3500 K) at 75 to 230 K/ps, with its pressure corrected to DFT's, to 45% of their starting temperature, and then to 300 K in a few ps. VASP, in r²SCAN at one k-point, without spin, then relaxed each glass's atoms and volume at 0 K. Springs keep nitrogen atoms from pairing while a cell is hot, so a real melt might lose that nitrogen as gas. So fast a quench leaves more disorder than a real glass has, and the composition may really crystallise or unmix.", "cells": 6, "density": {"method": "The volume that VASP's r²SCAN gave after the learned potential's quench.", "known_error": "Against 31 measured amorphous metals it was 3% high on average, and its root-mean-square error in a change was 9%.", "g_per_cm3": 7.76}, "resistivity": {"method": "Calculated by the Kubo–Greenwood formula, in r²SCAN without spin, by our plane-wave PAW DFT code, at 500 eV on a shifted 3×3×3 mesh. The formula's delta function is broadened to a half-width of 0.1 eV at 1/e of its height. The cells' conductivities are averaged over the axes and then over the cells. The structure is VASP's relaxed one, with no thermal motion, so the temperature enters only by the Fermi function. Spin–orbit coupling, localisation beyond the cell, and a real sample's impurities, voids and surfaces are left out.", "known_error": "It narrowly missed our bar on 93 measured amorphous metals with under 40% of Mn, Fe and Co. It was about 10% low on average, and the root-mean-square error of the logarithm was 26% (32% among films), against 53% for one constant. By a split made afterwards, the 71 that are based on transition metals give 21% against 28%, with 83% of clearly different pairs in the right order, where our bar is 85%. All ten that measure over 300 µΩ cm came out at 0.4 to 0.7 of that. Only one of the 93 held nitrogen, and none was a boride or phosphide of an early transition metal.", "numerical_tests": "In tests on other cells, a 4×4×4 mesh moved seven resistivities by −2 to +7%. In PBEsol, 200 atoms moved three glasses' by about 1%, and raised a better conductor's by 19%. Our own sum on VASP's matrix elements agreed within 3% in three cells, in r²SCAN and PBEsol.", "cautions": ["Some of these results are doubtful; see the notes after them."], "at_300_k_microohm_cm": 189.0, "its_standard_error_over_the_cells": 7.0, "by_cell_microohm_cm": {"1": 193.0, "2": 197.0, "3": 173.0, "4": 220.0, "5": 185.0, "6": 175.0}, "at_other_broadenings_microohm_cm": {"0.05 eV": 207.0, "0.2 eV": 183.0, "0.4 eV": 172.0}, "notes_on_the_results": {"cautions": ["In cells 1, 2 and 4, the program found no broadening at which the conductivity is level at 300 K.", "Among the checked alloys that were calculated at 100 to 200 µΩ cm, one constant did as well as this method (22%), so a small difference from another such alloy may not be real."]}}, "thermal_conductivity": {"method": "The electrons' part is from the same Kubo–Greenwood sums, in r²SCAN without spin, by our plane-wave PAW DFT code. The vibrations' part is by the harmonic theory of Allen and Feldman, in r²SCAN without spin, by our plane-wave PAW DFT code. That relaxed the atoms of cells 1 and 2 again, and found the force constants by perturbation theory, at 500 eV and Γ with the levels smeared by 0.2 eV. They were interpolated to 4×4×4 wavevectors, and the theory's delta function was given a standard deviation of 0.76 to 0.8 meV. The structure is frozen at every temperature. Anharmonicity and the long free paths of sound waves are left out.", "known_error": "It failed our check on 17 totals from laboratories, with a root-mean-square error of the logarithm of 44%, against 42% for a guess from one resistivity for all. Without one paper's three Fe–Sn films, whose values are indirect, those are 27 and 39%. By a split made afterwards, the seven non-magnetic ones, all bulk glasses of Zr or Pd, give 9 and 15%, but are too few to judge by. The electrons' part has the resistivity's error. In five non-magnetic glasses the vibrations' part was 0.4 to 0.8 of what the measured total leaves after the Wiedemann–Franz law. Only room temperature was compared.", "total_at_300_k_w_per_m_k": 4.55, "electrons_part_at_300_k_w_per_m_k": 3.86, "their_lorenz_number_v2_per_k2": 2.44e-08, "vibrations_part_at_300_k_w_per_m_k": 0.69, "total_by_temperature_w_per_m_k": {"100 K": 1.76, "150 K": 2.51, "200 K": 3.21, "250 K": 3.89, "300 K": 4.55, "400 K": 5.87, "500 K": 7.19, "600 K": 8.55}}, "thermopower": {"method": "The same Kubo–Greenwood sums, in r²SCAN without spin, by our plane-wave PAW DFT code.", "known_error": "It isn't converged in the mesh or the broadening, and halving or doubling that flipped its sign in about a third of 270 alloys. In three papers' nine glasses, eight of them based on Ca or Ga, its sign was right, and its root-mean-square error was 4 µV/K, against 6 for guessing zero. It didn't follow their changes with composition.", "at_300_k_microvolt_per_k": -1.4, "its_standard_error_over_the_cells": 0.8, "at_other_broadenings_microvolt_per_k": {"0.05 eV": -5.5, "0.2 eV": -1.5}}, "density_of_states": {"method": "Our sums over the same levels, in r²SCAN without spin, by our plane-wave PAW DFT code, each broadened by exp(−x²/s²) with s = 0.15 eV, and counting both spins.", "known_error": "It wasn't checked against measurements. A measured Sommerfeld coefficient is larger than the bare one, by the electrons' coupling to vibrations and spins.", "at_the_fermi_level_per_ev_and_atom": 0.52, "bare_sommerfeld_coefficient_mj_per_k2_and_mole_of_atoms": 1.2, "by_depth_below_the_fermi_level_per_ev_and_atom": {"0.5 eV": 0.59, "1 eV": 0.65, "1.5 eV": 0.69, "2 eV": 0.72, "2.5 eV": 0.73, "3 eV": 0.68, "3.5 eV": 0.58, "4 eV": 0.38, "4.5 eV": 0.38, "5 eV": 0.5, "5.5 eV": 0.67, "6 eV": 0.74, "6.5 eV": 0.67, "7 eV": 0.57, "7.5 eV": 0.38, "8 eV": 0.01}}, "thermodynamics": {"method": "Our harmonic sums over the modes of cells 1 and 2, in r²SCAN without spin, by our plane-wave PAW DFT code, at constant volume and with no part for electrons or spins.", "known_error": "They weren't checked against measurements. They leave out anharmonicity, expansion, the glass transition and the configurational entropy.", "heat_capacity_j_per_g_k": {"100 K": 0.166, "150 K": 0.239, "200 K": 0.288, "250 K": 0.321, "300 K": 0.345, "400 K": 0.373, "500 K": 0.389, "600 K": 0.398}, "vibrational_entropy_at_300_k_j_per_k_and_mole_of_atoms": 23.1, "zero_point_energy_mev_per_atom": 56.1}, "notes_on_the_results": {"remarks": ["5 of the 6 melts showed Bragg peaks at first, and ended amorphous only when cooled again, faster."]}, "run_times": ["r²SCAN ground state and Kubo–Greenwood sums in our DFT code, 6 runs (98 to 102 atoms): 144 to 194 s each on 16 vCPUs (AMD EPYC).", "r²SCAN relaxation, perturbation theory and Allen–Feldman sums in our DFT code, 2 runs (98 to 102 atoms): 512 to 592 s each on 16 vCPUs (AMD EPYC)."]}